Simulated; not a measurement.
{"formula": "Hg3ZrS2Cl6", "space_group": "P2_1/c", "property": "surface energy and band edges", "of": {"face": "(1 1 -1)", "termination": "Hg, with Cl at 0.20 Å beneath it as cut"}, "method": {"name": "r²SCAN+rVV10 on a slab, with HSE06 for the band edges that are marked so", "program": "dft", "known_error": "In our tests on ten faces, ionisation energies were on average 0.4 eV off in HSE06 and 0.8 in r²SCAN, and up to 1.1 and 1.7 too low (MgO), and seven faces' affinities 0.3 and 0.4 eV off on average, and up to 0.9 and 1.2; the surface energy is untested."}, "notes": ["The band edges are the crystal's own, and leave out the face's states in the gap.", "Layers, chains or molecules can stay where the learned potential left them, with forces under the limit, so the outer atoms' moves are unsure.", "The slab is bare and stoichiometric. A learned potential (PET-OMat) chose its cut and starting positions, from which r²SCAN+rVV10 relaxed it, with its middle held. A reconstruction may have been missed.", "The values leave out spin–orbit coupling.", "The remaining notes are on the crystal's structure and ground state.", "The gap of a halide in r²SCAN+rVV10 is typically 25 to 35% too narrow, by our tests."], "caution": "Some of these results are doubtful; see the notes after them.", "values": {"surface_energy_J_per_m2": 0.31, "ionisation_energy_eV": 7.48, "electron_affinity_eV": 4.36, "ionisation_energy_hse06_eV": 7.95, "electron_affinity_hse06_eV": 4.03, "gap_at_face_eV": 2.02, "filled_surface_states_above_valence_top_eV": 0.89, "empty_surface_states_below_conduction_bottom_eV": 0.21, "tensile_surface_stress_averaged_over_directions_N_per_m": 0.0, "outer_atoms_move_out_from_slab_middle_A": {"Hg": -1.41}}, "structure": {"cell": {"a": 6.546, "b": 7.337, "c": 12.95, "beta": 92.29}, "sites": [["Hg", "2a", 0, 0, 0], ["Hg", "4e", 0.0081, 0.1971, 0.2631], ["Zr", "2d", 0.5, 0, 0.5], ["S", "4e", 0.1633, 0.5435, 0.6688], ["Cl", "4e", 0.1738, 0.6432, 0.9397], ["Cl", "4e", 0.3544, 0.0548, 0.6702], ["Cl", "4e", 0.3697, 0.2049, 0.9342]], "relaxed_in": "r²SCAN+rVV10", "starting_structure": "a measured one from the Crystallography Open Database", "slab": {"atoms": 120, "thickness_A": 23.1, "surface_cell": {"a": 9.83, "b": 14.28, "gamma": 106.3}}}, "ground_state": {"method": "r²SCAN+rVV10", "program": "dft", "energy_above_hull_meV_per_atom": 0, "magnetic_order": "none"}, "notes_on_the_results": {"notes": ["Relaxing forms new Hg–Cl bonds of 2.48 Å in place of severed ones.", "It moves Hg atoms by up to 1.8 Å, so the values are of a face that has rearranged, and may no longer end as it was cut.", "The cut breaks 1.5 Hg–S (2.40 Å) bonds per nm², besides 8.9 Hg–Cl (2.97 to 3.18 Å) contacts, for the two new faces together."]}, "run_times": {"this_property": ["The learned potential PET-OMat, first guess at the structure, which DFT may not use (24 atoms): 13 s on 4 vCPUs (AMD EPYC).", "The learned potential PET-OMat, screening and relaxations of candidate slabs, 3 runs (at most 128 atoms): from 1.7 min (1 face) to 9.4 min (14 faces) on 16 vCPUs (AMD EPYC), summing to 13 min.", "r²SCAN+rVV10 relaxation in a fixed cell, 6 runs (cell with vacuum): from 23 s (24 atoms, 9 k-points, 7 steps) to 2.5 min (120 atoms, 4 k-points, 8 steps) on 16 vCPUs (Intel Xeon), summing to 7.9 min.", "r²SCAN+rVV10 single point, 15 runs: from 11 s (24 atoms, 24 k-points) to 8.7 min (72 atoms, 40 k-points, cell with vacuum) on 16 vCPUs (Intel Xeon), summing to 21 min.", "r²SCAN+rVV10 single point (24 atoms, 4 k-points, cell with vacuum): 20 s on 4 vCPUs (Intel Xeon).", "r²SCAN+rVV10 single point with band energies, 3 runs (cell with vacuum): from 63 s (48 atoms, 12 k-points, bands at 16 k-points) to 5.7 min (120 atoms, 6 k-points, bands at 14 k-points) on 16 vCPUs (Intel Xeon), summing to 8.3 min.", "r²SCAN+rVV10 single point with band energies, 2 runs (24 atoms, bands at 1 k-point): 19 s (8 k-points) and 20 s (18 k-points) on 4 vCPUs (Intel Xeon).", "HSE06 single point with band energies (24 atoms, 8 k-points, bands at 5 k-points): 44 s on 16 vCPUs (Intel Xeon).", "HSE06 single point, 3 runs (cell with vacuum): from 30 s (24 atoms, 4 k-points) to 2.4 min (72 atoms, 2 k-points) on 16 vCPUs (Intel Xeon), summing to 4.0 min.", "Together these used 15 vCPU-hours.", "These runs were for 4 cuts of its faces together."]}}